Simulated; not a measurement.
{"formula": "AgTaO2(SeO3)", "space_group": "Pbcm", "property": "band gap under pressure", "method": {"name": "r²SCAN, from cells of slightly less and more volume with the shape and atoms relaxed, at 0 K", "program": "dft", "known_error": "In our tests of r²SCAN on nine mostly stiff crystals without moments, the gap's dE/d ln V was on average 1.0 eV from the measured one and its dE/dP 7 meV per GPa, though a soft crystal's error per GPa can be many times that."}, "notes": ["The slopes leave out spin–orbit coupling, which can change them.", "The remaining notes are on the crystal's structure and ground state.", "r²SCAN puts Cu's and Ag's filled d levels too high, so such a compound's gap is typically 0.8 to 1.5 eV too narrow, and can close."], "values": {"gap_slope_with_pressure_meV_per_GPa": null, "gap_slope_with_log_volume_eV": null, "least_direct_gap_slope_with_log_volume_eV": null, "hydrostatic_bulk_modulus_GPa": null}, "structure": {"cell": {"a": 3.862, "b": 21.504, "c": 5.514}, "sites": [["Ag", "4d", 0.0365, 0.0247, 0.25], ["Ta", "4d", 0.0854, 0.1891, 0.25], ["Se", "4d", 0.3907, 0.3883, 0.25], ["O", "4c", 0.1088, 0.25, 0], ["O", "4d", 0.4546, 0.4651, 0.25], ["O", "4d", 0.3981, 0.6776, 0.25], ["O", "8e", 0.0983, 0.1165, 0.5103]], "relaxed_in": "r²SCAN", "starting_structure": "a guess, made by putting other elements into another crystal's structure, and relaxing or resizing it with learned potentials"}, "ground_state": {"method": "r²SCAN", "program": "dft", "energy_above_hull_meV_per_atom": 0, "band_gap_eV": 2.5, "band_gap_with_spin_orbit_eV": 2.42, "magnetic_order": "none"}, "notes_on_the_results": {"notes": ["Under pressure the structure rearranges, with atoms moving by up to 0.14 Å, so the numbers that follow may be far off, and don't count as results. With 2% less and more volume (steps of 0.02 in ln V), and the shape and atoms relaxed, the pressure changes by +1.60 and −1.63 GPa, which is a bulk modulus of 80.8 GPa. Each 1% of volume changes a by 0.27%, b by 0.55% and c by 0.18%. The r²SCAN gap changes by −5 meV when squeezed and by +7 meV when stretched, so dE/d ln V is 0.30 eV and dE/dP is −3.7 meV per GPa. The least direct gap changes by +36 meV when squeezed and by −1 meV when stretched. Those make no single slope. The squeezed side alone gives a dE/d ln V of −1.78 eV and the stretched side −0.04, and neither counts as a result."]}, "run_times": {"this_property": ["r²SCAN relaxation in a fixed cell, 8 runs (32 atoms, 80 k-points): from 29 s (1 step) to 1.9 min (7 steps) on 16 vCPUs (Intel Xeon), summing to 9.8 min.", "r²SCAN single point with band energies, 3 runs (32 atoms): from 29 s (20 k-points, bands at 36 k-points) to 31 s (24 k-points, bands at 37 k-points) on 16 vCPUs (Intel Xeon), summing to 89 s.", "Together these used 3.0 vCPU-hours."]}}